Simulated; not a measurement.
{"formula": "HfTiO4", "space_group": "Cmmm", "property": "electronic permittivity and Born charges", "method": {"name": "HSE06 perturbation theory, with the ions held, on the structure from r²SCAN", "program": "dft", "known_error": "In our tests of HSE06 on 19 crystals without moments, the electronic permittivity was typically 2% from the measured one, and at worst 35% too low."}, "notes": ["The indices and the reflectance, at normal incidence, hold well below the gap and above the vibrations, and the polarisability is by Clausius and Mossotti's relation. A single permittivity is a mean over directions, and the single index and the reflectance follow from the mean electronic permittivity. The principal indices are listed lowest first, and the birefringence is their spread.", "Tensors have x along a and y in the plane of a and b, and a Born tensor is that of the atom at its site's listed position, with a row for each direction of the field. An element's sites are numbered in the structure's order.", "The values leave out spin–orbit coupling.", "The remaining notes are on the crystal's structure and ground state.", "The gap in r²SCAN is typically 20 to 30% too narrow, by our tests."], "caution": "Some of these results are doubtful; see the notes after them.", "structure": {"cell": {"a": 6.633, "b": 6.692, "c": 3.101}, "sites": [["Hf", "2a", 0, 0, 0], ["Ti", "2c", 0.5, 0, 0.5], ["O", "4h", 0.205, 0, 0.5], ["O", "4i", 0, 0.3129, 0]], "relaxed_in": "r²SCAN", "starting_structure": "a calculated one from the Alexandria database"}, "values": {"electronic_permittivity": 5.01, "refractive_index": 2.24, "principal_refractive_indices": [2.132, 2.236, 2.345], "birefringence": 0.214, "reflectance_below_the_gap": 0.146, "electronic_polarisability_Å3_per_formula_unit": 9.4, "electronic_permittivity_tensor": [[5.0, 0, 0], [0, 4.54, 0], [0, 0, 5.5]], "born_charges_e": [{"site": "Hf", "mean": 5.83, "tensor": [[5.46, 0, 0], [0, 6.18, 0], [0, 0, 5.85]]}, {"site": "Ti", "mean": 6.03, "tensor": [[6.52, 0, 0], [0, 4.31, 0], [0, 0, 7.27]]}, {"site": "O1", "mean": -2.98, "tensor": [[-4.66, 0, 0], [0, -1.3, 0], [0, 0, -2.97]]}, {"site": "O2", "mean": -2.96, "tensor": [[-1.33, 0, 0], [0, -3.95, 0], [0, 0, -3.59]]}]}, "measured": ["Measured on HfTiO4 (orthorhombic, Pbcn): refractive index 2.08 (film, at 550 nm, as deposited, XPS Hf:Ti 0.48:0.52).", "Measured on HfTiO4 (orthorhombic, Pbcn): refractive index 2.2 (film, at 550 nm, annealed, XPS Hf:Ti 0.38:0.62)."], "ground_state": {"method": "r²SCAN", "program": "dft", "energy_above_hull_meV_per_atom": 61, "magnetic_order": "none"}, "notes_on_the_results": {"notes": ["The structure's stability wasn't tested in HSE06. In r²SCAN a vibration at Γ is imaginary, at 173i cm⁻¹.", "The remaining notes are on the crystal's structure and ground state.", "Another structure of this formula, one from the Materials Project in space group P1, lies 32 meV per atom below the crystal."]}, "run_times": {"this_property": ["HSE06 single point (6 atoms, 64 k-points): 7 s on 16 vCPUs (AMD EPYC).", "HSE06 DFPT permittivity and Born charges with their ground state (6 atoms, 64 k-points): 2.4 min on 16 vCPUs (AMD EPYC).", "HSE06 DFPT permittivity and Born charges with their ground state (6 atoms, 216 k-points, 288-point k-mesh for the field's response in a reduced basis, 960-point k-mesh for the sum of the electric susceptibility, 4×4×4 k-mesh for the exact exchange in that response): 15 min on 32 vCPUs (AMD EPYC).", "Together these used 8.6 vCPU-hours."]}}